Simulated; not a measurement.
{"formula": "Na2InO2F", "space_group": "Pmmn", "property": "spin–orbit splittings at the band edges", "method": {"name": "r²SCAN with spin–orbit coupling", "program": "dft", "known_error": "In our tests on 11 semiconductors with no atom heavier than tellurium, r²SCAN's split-off energies were typically 5% under the measured ones (in Carrier and Wei, arXiv:cond-mat/0403409), while its gaps are usually too narrow, and its spin splittings have had only one test against measurement (Sakano et al., arXiv:1205.3005)."}, "notes": ["The bands, and so the gap, were made self-consistent with spin–orbit coupling, with no atom moved.", "The crystal has an inversion, which with time reversal keeps every level twofold, so no band's spins are split.", "Coordinates of k are in the reciprocal axes of the conventional cell.", "The remaining notes are on the crystal's structure and ground state.", "The gap in r²SCAN is typically 20 to 30% too narrow, by our tests."], "structure": {"origin_choice": 2, "cell": {"a": 3.217, "b": 4.574, "c": 9.973}, "sites": [["Na", "2a", 0.25, 0.25, 0.085], ["Na", "2a", 0.25, 0.25, 0.7603], ["In", "2a", 0.25, 0.25, 0.4078], ["O", "2b", 0.25, 0.75, 0.4376], ["O", "2b", 0.25, 0.75, 0.731], ["F", "2b", 0.25, 0.75, 0.079]], "relaxed_in": "r²SCAN", "starting_structure": "a calculated one, made by putting other elements into a structure from the Materials Project or the Crystallography Open Database and relaxing it with the learned potential PET-OMat"}, "values": {"r²SCAN_gap_without_the_coupling_eV": 2.73, "r²SCAN_gap_with_the_coupling_eV": 2.73, "valence_top_at": "zone-boundary point k = (0, 0, 0.5)", "conduction_bottom_at": "Γ", "valence_spin_splitting_meV": 0, "valence_spin_splitting_coefficient_α_eV_Å": 0, "conduction_spin_splitting_meV": 0, "conduction_spin_splitting_coefficient_α_eV_Å": 0}, "ground_state": {"method": "r²SCAN", "program": "dft", "energy_above_hull_meV_per_atom": 27, "magnetic_order": "none"}, "notes_on_the_results": {"notes": ["Without the coupling, neither edge is a threefold level that lies clear of the other bands, so no split-off energy is given."]}, "run_times": {"this_property": ["r²SCAN+SOC single point with band energies (12 atoms, 64 k-points, with a search for the band edges over many further k-points): 11 s on 16 vCPUs (Intel Xeon)."]}}